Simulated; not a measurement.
{"series": "The ions of WOₙH2, in the gas", "what_changes": "the number of O ligands, n", "about": "These values are gathered from the members' own records, and the series may have further members that aren't given here. A pair of members is compared in the methods that have both. The methods disagree on it if two put it in opposite orders, each by more than any stated margin, and it's otherwise too close to tell if one is within that margin. Signs are counted likewise. A percentage is null where the mean size is within the margin. Agreement between methods doesn't show that they're right.", "quantities": [{"quantity": "the vertical ionisation energy, in eV", "methods_and_checks": ["Single points in PySCF, in a triple-zeta basis with diffuse functions (quadruple zeta for CCSD(T)), on ωB97X-D3(BJ) structures, with a shared spin–orbit shift and, unless the value is vertical, zero-point energy. A member may never have been made. The check that follows covers only the members that are marked as within it. On 24 measured vertical ionisation energies of transition metals' compounds (d⁰ and d¹⁰ halides and oxides, metallocenes and two carbonyls), ωB97M-V is off by a mean of 0.22 eV (2.3%), which passes the limit of 5% that was set beforehand, as do its trends."], "members": [{"member": "WH2", "ωB97M-V": 8.28, "PBE0-D3(BJ)": 8.41, "r²SCAN-D4": 8.47, "B2GP-PLYP-D3(BJ)": 8.25, "CCSD(T)": 8.28}, {"member": "W(O)H2", "ωB97M-V": 9.56, "PBE0-D3(BJ)": 9.6, "r²SCAN-D4": 9.55, "B2GP-PLYP-D3(BJ)": 9.43, "CCSD(T)": 9.48}, {"member": "WO2H2", "note": "In the reference determinant of B2GP-PLYP-D3(BJ), WO2H2⁺ at the neutral's structure is a mixture of spins (⟨S²⟩ is 0.93, against 0.75 for a pure doublet), which makes B2GP-PLYP-D3(BJ) less sure.", "ωB97M-V": 11.86, "PBE0-D3(BJ)": 11.68, "r²SCAN-D4": 11.63, "B2GP-PLYP-D3(BJ)": 12.24, "CCSD(T)": 11.95}], "agreement": {"margin": 0.05, "all methods": {"on_each_member's_sign": {"agree": 3, "disagree": 0}, "on_each_pair's_order": {"agree": 3, "disagree": 0}}, "PBE0-D3(BJ) against ωB97M-V": {"on_each_member's_sign": {"agree": 3, "disagree": 0}, "on_each_pair's_order": {"agree": 3, "disagree": 0}, "mean_difference": -0.00333, "mean_absolute_difference_as_percent_of_the_mean_size": 1.2, "mean_absolute_difference_in_changes_between_members_as_percent_of_their_mean_size": 8.7}, "r²SCAN-D4 against ωB97M-V": {"on_each_member's_sign": {"agree": 3, "disagree": 0}, "on_each_pair's_order": {"agree": 3, "disagree": 0}, "mean_difference": -0.0167, "mean_absolute_difference_as_percent_of_the_mean_size": 1.4, "mean_absolute_difference_in_changes_between_members_as_percent_of_their_mean_size": 11.7}, "B2GP-PLYP-D3(BJ) against ωB97M-V": {"on_each_member's_sign": {"agree": 3, "disagree": 0}, "on_each_pair's_order": {"agree": 3, "disagree": 0}, "mean_difference": 0.0733, "mean_absolute_difference_as_percent_of_the_mean_size": 1.8, "mean_absolute_difference_in_changes_between_members_as_percent_of_their_mean_size": 14.2}, "CCSD(T) against ωB97M-V": {"on_each_member's_sign": {"agree": 3, "disagree": 0}, "on_each_pair's_order": {"agree": 3, "disagree": 0}, "mean_difference": 0.00333, "mean_absolute_difference_as_percent_of_the_mean_size": 0.6, "mean_absolute_difference_in_changes_between_members_as_percent_of_their_mean_size": 4.7}}}, {"quantity": "the adiabatic ionisation energy, in eV", "methods_and_checks": ["Single points in PySCF, in a triple-zeta basis with diffuse functions (quadruple zeta for CCSD(T)), on ωB97X-D3(BJ) structures, with a shared spin–orbit shift and, unless the value is vertical, zero-point energy. A member may never have been made. Each ion has the lowest form that any start reached. Other isomers weren't searched for, and may lie lower. The check that follows covers only the members that are marked as within it. On 23 measured adiabatic ionisation energies of transition metals' compounds (small oxides, carbonyls, Cp compounds and three monofluorides), ωB97M-V is off by a mean of 0.22 eV (2.9%), which passes the limit of 5% that was set beforehand, as do its trends."], "members": [{"member": "WH2", "note": "WH2⁺ has 1 new H–H contact at a bonding distance (0.80 Å). So this value isn't comparable with an intact ion's.", "ωB97M-V": 8.31, "PBE0-D3(BJ)": 8.33, "r²SCAN-D4": 8.42, "B2GP-PLYP-D3(BJ)": 8.26, "CCSD(T)": 8.2}, {"member": "W(O)H2", "ωB97M-V": 8.44, "PBE0-D3(BJ)": 8.4, "r²SCAN-D4": 8.34, "B2GP-PLYP-D3(BJ)": 8.23, "CCSD(T)": 8.3}, {"member": "WO2H2", "ωB97M-V": 11.72, "PBE0-D3(BJ)": 11.61, "r²SCAN-D4": 11.59, "B2GP-PLYP-D3(BJ)": 11.95, "CCSD(T)": 11.84}], "agreement": {"margin": 0.05, "all methods": {"on_each_member's_sign": {"agree": 3, "disagree": 0}, "on_each_pair's_order": {"agree": 2, "disagree": 1}}, "PBE0-D3(BJ) against ωB97M-V": {"on_each_member's_sign": {"agree": 3, "disagree": 0}, "on_each_pair's_order": {"agree": 3, "disagree": 0}, "mean_difference": -0.0433, "mean_absolute_difference_as_percent_of_the_mean_size": 0.6, "mean_absolute_difference_in_changes_between_members_as_percent_of_their_mean_size": 3.8}, "r²SCAN-D4 against ωB97M-V": {"on_each_member's_sign": {"agree": 3, "disagree": 0}, "on_each_pair's_order": {"agree": 2, "disagree": 1}, "mean_difference": -0.04, "mean_absolute_difference_as_percent_of_the_mean_size": 1.2, "mean_absolute_difference_in_changes_between_members_as_percent_of_their_mean_size": 7.0}, "B2GP-PLYP-D3(BJ) against ωB97M-V": {"on_each_member's_sign": {"agree": 3, "disagree": 0}, "on_each_pair's_order": {"agree": 2, "disagree": 0, "too_close_to_tell": 1}, "mean_difference": -0.01, "mean_absolute_difference_as_percent_of_the_mean_size": 1.7, "mean_absolute_difference_in_changes_between_members_as_percent_of_their_mean_size": 12.9}, "CCSD(T) against ωB97M-V": {"on_each_member's_sign": {"agree": 3, "disagree": 0}, "on_each_pair's_order": {"agree": 3, "disagree": 0}, "mean_difference": -0.0433, "mean_absolute_difference_as_percent_of_the_mean_size": 1.3, "mean_absolute_difference_in_changes_between_members_as_percent_of_their_mean_size": 7.6}}}, {"quantity": "the adiabatic electron affinity, in eV", "methods_and_checks": ["Single points in PySCF, in a triple-zeta basis with diffuse functions (quadruple zeta for CCSD(T)), on ωB97X-D3(BJ) structures, with a shared spin–orbit shift and, unless the value is vertical, zero-point energy. A member may never have been made. Each ion has the lowest form that any start reached. Other isomers weren't searched for, and may lie lower. The check that follows covers only the members that are marked as within it. On 36 measured adiabatic electron affinities of transition metals' compounds (mostly oxides and carbonyls, with only two halides), ωB97M-V is off by a mean of 0.20 eV (9.8%), which passes the limit of 12% that was set beforehand, as do its trends."], "members": [{"member": "WH2", "ωB97M-V": 0.74, "PBE0-D3(BJ)": 0.75, "r²SCAN-D4": 0.72, "B2GP-PLYP-D3(BJ)": 0.64, "CCSD(T)": 0.8}, {"member": "W(O)H2", "note": "The quartet of W(O)H2⁻ lies too close to its doublet to be sure of its spin.", "ωB97M-V": 1.32, "PBE0-D3(BJ)": 1.21, "r²SCAN-D4": 1.27, "B2GP-PLYP-D3(BJ)": 1.29, "CCSD(T)": 1.39}, {"member": "WO2H2", "ωB97M-V": 2.1, "PBE0-D3(BJ)": 1.97, "r²SCAN-D4": 1.9, "B2GP-PLYP-D3(BJ)": 1.81, "CCSD(T)": 1.95}], "agreement": {"margin": 0.05, "all methods": {"on_each_member's_sign": {"agree": 3, "disagree": 0}, "on_each_pair's_order": {"agree": 3, "disagree": 0}}, "PBE0-D3(BJ) against ωB97M-V": {"on_each_member's_sign": {"agree": 3, "disagree": 0}, "on_each_pair's_order": {"agree": 3, "disagree": 0}, "mean_difference": -0.0767, "mean_absolute_difference_as_percent_of_the_mean_size": 6.0, "mean_absolute_difference_in_changes_between_members_as_percent_of_their_mean_size": 10.3}, "r²SCAN-D4 against ωB97M-V": {"on_each_member's_sign": {"agree": 3, "disagree": 0}, "on_each_pair's_order": {"agree": 3, "disagree": 0}, "mean_difference": -0.09, "mean_absolute_difference_as_percent_of_the_mean_size": 6.5, "mean_absolute_difference_in_changes_between_members_as_percent_of_their_mean_size": 13.2}, "B2GP-PLYP-D3(BJ) against ωB97M-V": {"on_each_member's_sign": {"agree": 3, "disagree": 0}, "on_each_pair's_order": {"agree": 3, "disagree": 0}, "mean_difference": -0.14, "mean_absolute_difference_as_percent_of_the_mean_size": 10.1, "mean_absolute_difference_in_changes_between_members_as_percent_of_their_mean_size": 19.1}, "CCSD(T) against ωB97M-V": {"on_each_member's_sign": {"agree": 3, "disagree": 0}, "on_each_pair's_order": {"agree": 3, "disagree": 0}, "mean_difference": -0.00667, "mean_absolute_difference_as_percent_of_the_mean_size": 6.7, "mean_absolute_difference_in_changes_between_members_as_percent_of_their_mean_size": 16.2}}}, {"quantity": "the peak of the total cross section for ionisation by electrons, in Å²", "methods_and_checks": ["The binary-encounter-Bethe (BEB) model, on PySCF's Hartree–Fock orbitals with its threshold moved to DFT's ionisation energy, or on G₀W₀'s levels from ωB97X-D3(BJ). Both have core potentials beyond Ne. On 1 measured peak cross section of a transition metal's compound, BEB on Hartree–Fock's levels is off by 0.30 Å² (2.0%), but that is too few to judge."], "members": [{"member": "WH2", "BEB on Hartree–Fock's levels": 7.44, "BEB on G₀W₀'s levels": 8.04}, {"member": "W(O)H2", "BEB on Hartree–Fock's levels": 6.83, "BEB on G₀W₀'s levels": 7.75}, {"member": "WO2H2", "BEB on Hartree–Fock's levels": 7.22, "BEB on G₀W₀'s levels": 8.29}], "agreement": {"BEB on G₀W₀'s levels against BEB on Hartree–Fock's levels": {"on_each_member's_sign": {"agree": 3, "disagree": 0}, "on_each_pair's_order": {"agree": 2, "disagree": 1}, "mean_difference": 0.863, "mean_absolute_difference_as_percent_of_the_mean_size": 12.1, "mean_absolute_difference_in_changes_between_members_as_percent_of_their_mean_size": 77.0}}}, {"quantity": "the mean static electronic polarisability, in Å³", "methods_and_checks": ["ωB97M-V without its VV10 term, in PySCF, with all electrons in x2c-TZVPPall and diffuse functions. The polarisability is the electronic part alone, from the dipole in small static fields. The check that follows covers only the members that are marked as within it. On 16 measured polarisabilities (of hydrides, halides, three metallocenes and OsO4), ωB97M-V is off by a mean of 0.31 Å³ (3.6%), which passes the limit of 6% that was set beforehand, as do its trends."], "members": [{"member": "WH2", "ωB97M-V": 8.4}, {"member": "W(O)H2", "ωB97M-V": 7.11}, {"member": "WO2H2", "ωB97M-V": 6.71}]}]}